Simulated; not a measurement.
{"formula": "Zr3VF15", "space_group": "R-3c", "property": "orbital make-up of the electronic states", "method": {"name": "r²SCAN+U (U = 1 eV on V), with Löwdin's projections of the states", "program": "our DFT code", "known_error": "In our tests on eleven compounds of Cr to Ni, VASP's U, which acts on other orbitals than our DFT code's, gave the d states 1 to 9 points more of the valence edge, in one made the lowest empty state another band's, and moved the d states' centre up by up to 0.4 eV and the anion's p down by up to 0.6 in the five where those were compared, while another choice of orbitals often changes a share by 10 to 60% of itself."}, "notes": ["Our DFT code projects the states on free atoms' orbitals, made orthogonal by Löwdin's method, and our own script averages over energy, so counts and shares are approximate.", "A shell's centre is the mean energy of the middle 80% of its filled states, over all its element's atoms, and its marks are the means around their 10% and 90% points. Its count includes its share of the bonds, so a formally empty shell has one too.", "What a shell has below the lowest energy that is counted, as in the 2s bands of N, O and F, is left out, so its count can be short.", "Energies are from the valence-band top, and states are counted down to −12 eV. A shell may have gaps between its marks, so its centre is a mean and needn't be a level. Weight in a distant band can pull a mark far out, and the centre too.", "The U lowers the filled states of the shell that it acts on and raises the empty ones, so these figures depend on its size.", "The shares of the highest filled and the lowest empty state are means over any states that are degenerate with them. Those within 0.3 eV can differ, since a flatter band nearby can outweigh that state.", "The rest of the states lies in shells that aren't named, such as most elements' outer s, or in no orbital, as between the atoms. Most metals' empty p shells aren't projected on, so their neighbours' counts and shares take in part of that weight.", "The remaining notes are on the crystal's structure and ground state.", "In our tests on five chlorides and bromides, the gap in r²SCAN with a U was up to 1.5 eV too narrow. We have tested no fluoride, whose gap may be several eV too narrow.", "r²SCAN+U can choose the wrong magnetic order, or give one to a crystal that really has none."], "caution": "The crystal's structure or ground state is in some doubt; see the notes after the results.", "structure": {"cell": {"a": 11.954, "c": 11.057}, "sites": [["Zr", "18e", 0.4318, 0, 0.25], ["V", "6a", 0, 0, 0.25], ["F", "18e", 0.7074, 0, 0.25], ["F", "36f", 0.0583, 0.4812, 0.6227], ["F", "36f", 0.0736, 0.1556, 0.1488]], "relaxed_in": "r²SCAN+U (U = 1 eV on V)", "starting_structure": "a guess, made by putting other elements into another crystal's structure, and relaxing or resizing it with learned potentials"}, "values": {"filled_shells": {"Zr 4d": {"electrons_per_atom": 1.4, "centre_eV": -6.32, "lower_mark_eV": -7.1, "upper_mark_eV": -4.7}, "V 3d": {"electrons_per_atom": 2.9, "centre_eV": -2.11, "lower_mark_eV": -6.0, "upper_mark_eV": 0.0}, "F 2p": {"electrons_per_atom": 5.6, "centre_eV": -4.74, "lower_mark_eV": -6.7, "upper_mark_eV": -3.2}}, "shares_within_0.3_eV_of_the_valence_band_top_percent": {"V 3d": 79, "F 2p": 19, "Zr 4d": 1, "the rest": 1}, "shares_within_0.3_eV_of_the_conduction_band_bottom_percent": {"V 3d": 88, "F 2p": 10, "Zr 4d": 2, "the rest": 1}, "shares_of_the_highest_filled_state_percent": {"V 3d": 78, "F 2p": 20, "the rest": 1}, "shares_of_the_lowest_empty_state_percent": {"V 3d": 87, "F 2p": 8, "Zr 4d": 4, "the rest": 1}, "other_spins_edge_below_the_valence_band_top_eV": 2.94, "other_spins_edge_above_the_conduction_band_bottom_eV": 1.11, "top_and_bottom_have_opposite_spins": false}, "ground_state": {"method": "r²SCAN+U", "program": "our DFT code", "energy_above_hull_meV_per_atom": 2, "magnetic_order": "ferromagnetic", "kind_of_order_is_decided_in_this_method": false}, "notes_on_the_results": {"notes": ["The remaining notes are on the crystal's structure and ground state.", "The magnetic order is undecided, since the lowest states are too close to rank with confidence.", "The electrons with a U may settle in several states, and this is the lowest that a search found in this cell."]}, "run_times": {"this_property": ["Our DFT code, r²SCAN+U single point with density of states (38 atoms, 4×4×4 k-mesh, 8×8×8 k-mesh for the density of states, spin-polarised): 94 s on 16 vCPUs (AMD EPYC)."]}}